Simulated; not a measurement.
{"formula": "Y3RhO6", "space_group": "R-3", "property": "large polarons", "method": {"name": "r²SCAN, by Fröhlich's model and Feynman's solution of it, from the band masses, the Born charges and the vibrations at Γ", "program": "dft", "known_error": "In our tests on six simple semiconductors and halides, the electrons' coupling lay within 20% of the value that follows from measurements in five (listed by Devreese, arXiv:cond-mat/0004497) and was half of it in CuCl (whose measured phonon we took from memory), and holes, edges of d or f bands and compounds of Pb, Bi or Po weren't tested."}, "notes": ["Masses are in electron masses, at the polar phonons' energy from each band edge, and α is the Fröhlich coupling. The model leaves out short-range forces, which can trap a carrier whatever its α.", "Here k is in the reciprocal vectors of the cell that is given.", "The remaining notes are on the crystal's structure and ground state.", "In our tests on compounds of Rh, Ir, Pd, Pt or Au with oxygen or a halogen, the gap in r²SCAN was typically 30 to 50% narrower than HSE06's, which may itself be too wide."], "values": {"electron_frohlich_coupling": 3.78, "electron_polaron_binding_meV": 265, "electron_polaron_mass_m_e": null, "hole_frohlich_coupling": null, "hole_polaron_binding_meV": null, "hole_polaron_mass_m_e": null, "mean_longitudinal_polar_phonon_meV": 66}, "structure": {"cell": {"a": 9.46, "c": 10.572}, "sites": [["Y", "18f", 0.0439, 0.2668, 0.1982], ["Rh", "3a", 0, 0, 0], ["Rh", "3b", 0, 0, 0.5], ["O", "18f", 0.0291, 0.1885, 0.885], ["O", "18f", 0.0296, 0.207, 0.4025]], "relaxed_in": "r²SCAN", "starting_structure": "a calculated one from the Alexandria database"}, "ground_state": {"method": "r²SCAN", "program": "dft", "energy_above_hull_meV_per_atom": 32, "magnetic_order": "none"}, "notes_on_the_results": {"notes": ["ε∞ is 4.57 and ε₀ is 12.2, and 1/ε∞ − 1/ε₀, as a mean over directions, is 0.137. The longitudinal polar modes that screen most lie between 32 and 80 meV.", "Electrons, at the zone-boundary point k = (0.5, 0.5, 0): the conductivity mass is 4.5, and α uses ⟨√m⟩² = 3.6. Summed over the polar modes, α is 3.78, and with a mean phonon of 66 meV the length √(ħ/2mω) is 4.0 Å. The polaron is bound by 265 meV, and its mass is 12. With the band's anisotropy, the coupling adds to the polaron's mass, to first order, as α = 4.34 would in a round band. By direction and band, the masses run from about 1.9 to 9.7 or more, so one mass stands for them only roughly. So heavy a carrier, with so short a length, may really be a small polaron, which this model doesn't describe. The band is no ellipsoid, and by a rough estimate its warping could change the polaron's mass by over a fifth. So the polaron's mass counts as no value.", "Holes, at the zone-boundary point k = (0.5, 0.5, 0): the conductivity mass is 6.2, and α uses ⟨√m⟩² = 5.1. Summed over the polar modes, α is 4.50, and with a mean phonon of 66 meV the length √(ħ/2mω) is 3.4 Å. The polaron is bound by 318 meV, and its mass is 24. With the band's anisotropy, the coupling adds to the polaron's mass, to first order, as α = 5.47 would in a round band. By direction and band, the masses run from about 2.2 to 14 or more, so one mass stands for them only roughly. So heavy a carrier, with so short a length, may really be a small polaron, which this model doesn't describe. Many carriers would lie further from the edge than the band was followed, so the conductivity mass and the polaron's mass are rough. The band is no ellipsoid, and by a rough estimate its warping could change the polaron's mass by over a fifth. None of these numbers for the holes counts as a value, since in r²SCAN another valley at Γ, or a flat stretch of the band, lies within 0.05 eV of their edge, and the model leaves that out.", "Each band within 0.12 eV of an edge is calculated out to 0.4 Å⁻¹ from it, and interpolated smoothly between the calculated directions. The conductivity mass is from the carriers' mean squared speed in those bands, by Boltzmann's weights. Their kT is set to two fifths of the phonons' energy, so that a parabolic band's current would be carried at that energy.", "For the coupling and the range of masses, a band is taken as a parabola in each direction, which understates α and the polaron's mass where it flattens further out. Where it doesn't reach the phonons' energy, the parabola is fitted where it comes nearest to that, and is rough. In the coupling, a split-off band counts by its Boltzmann factor at 300 K, or is left out if it's over 0.04 eV away and flat in some direction. A polaron's mass is the conductivity mass times the factor that Feynman's whole solution gives for the ellipsoid that best fits its band."]}, "run_times": {"this_property": ["r²SCAN DFPT Γ-point phonons, permittivity and Born charges with their ground state (20 atoms, 54 k-points, further k-points of its own for the field's response): 65 s on 16 vCPUs (Intel Xeon).", "r²SCAN single point with band energies (20 atoms, 54 k-points, bands at 189 k-points): 31 s on 16 vCPUs (Intel Xeon).", "r²SCAN single point with band energies, 3 runs (20 atoms, 54 k-points, bands at 3 k-points): 12 to 13 s each on 4 vCPUs (Intel Xeon), summing to 37 s.", "Together these used 28 vCPU-minutes."]}}